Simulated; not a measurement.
{"formula": "Cd2SnSiAs4", "space_group": "I-4", "property": "point defect", "of": {"defect": "O on As's site"}, "method": {"name": "r²SCAN+rVV10 supercell at one k-point, searched from several starting structures in PBEsol, corrected for its size, and set against HSE06's band edges", "program": "VASP 6.6.1, with our DFT code for the band edges and the permittivity, and pydefect 0.10.1 for the correction", "known_error": "Twenty donors' levels were 0.15 eV from measured ones on average, but the seven deeper than 0.1 eV were 0.4 off and the worst 1.4; formation energies were 0.5 eV off for Schottky and Frenkel pairs, nearly all in halides, and a like calculation of neutral oxygen vacancies was 0.8 eV off."}, "notes": ["Charges from +1 to −3 were calculated, in a supercell of 48 atoms whose images lie 11.1 Å apart. There, at one mean-value k-point, away from Γ, VASP relaxed 17 defect structures with PBEsol, and then, with r²SCAN+rVV10, the best at each charge that the defect held. A relaxation stops, often at its first step in the second functional, once it is predicted to gain under 4 meV more in the first or 8 meV in the second, and that gain is counted. One that runs out of steps may have up to 50 meV left. The size correction (after Kumagai and Oba) uses a static permittivity of 15.1 to 15.3 by axis.", "O₂ is taken as no richer than at 1000 K and 1 bar, and all else is at 0 K."], "caution": "Some of these results are doubtful; see the notes after them.", "values": {"host_band_gap_eV": 0.91, "stable_charges": [1, -1], "further_charges_may_be_stable": true, "transition_levels": [{"charges": "+1/-1", "above_valence_band_eV": 0.46, "below_conduction_band_eV": 0.46}], "formation_energy_with_fermi_level_at_valence_band_top_eV": {"+1": 1.99, "0": 2.55, "-1": 2.91, "-2": 4.66}, "formation_energy_with_fermi_level_in_mid_gap_eV": 2.45, "growth_for_these_energies": {"favours_the_defect": "most", "chemical_potentials_from_elements_at_0_K_eV": {"O": -4.57, "As": -0.35}, "in_equilibrium_with": ["elemental Sn", "solid CdSnAs₂ from the Materials Project", "solid Cd₃As₂ from the Materials Project", "solid SiO₂ from the Materials Project"]}, "capture_of_a_carrier": {"charge_before": 0, "captures": "electron", "zero_phonon_line_eV": 0.55, "relaxation_energy_eV": 0.63, "mean_phonon_energy_meV": 25, "huang_rhys_factor": null, "classical_barrier_to_nonradiative_capture_eV": 0.0, "emission_peak_if_radiative_eV": null, "emission_width_at_300_K_eV": null}}, "structure": {"cell": {"a": 6, "c": 11.447}, "sites": [["Cd", "2a", 0, 0, 0], ["Cd", "2c", 0, 0.5, 0.25], ["Sn", "2b", 0, 0, 0.5], ["Si", "2d", 0, 0.5, 0.75], ["As", "8g", 0.2279, 0.2697, 0.6333]], "relaxed_in": "r²SCAN+rVV10", "starting_structure": "a calculated one, made by putting other elements into a structure from the Materials Project or the Crystallography Open Database and relaxing it with the learned potential PET-OMat"}, "ground_state": {"method": "r²SCAN+rVV10", "program": "our DFT code", "energy_above_hull_meV_per_atom": 2, "magnetic_order": "none"}, "notes_on_the_results": {"notes": ["Aligned by the mean electrostatic potential, HSE06's valence-band top lies 0.16 eV below r²SCAN+rVV10's, and its conduction-band bottom 0.18 eV above r²SCAN+rVV10's, whose gap is 0.57 eV with the supercell's settings. These values leave out spin–orbit coupling, which narrows the ground state's gap by 0.07 eV. Unless it is said below, a deep level stays put while those edges move, so its depth changes by that edge's shift.", "The level (+1/−1) takes more than one electron at once, but there the charge 0 lies 0.10 eV higher, so near that a negative U isn't shown.", "At a charge of +1, it has 1 Si at 1.68 Å, 1 Sn at 2.19 Å and 1 Cd at 2.81 Å, where As had 1 Si at 2.36 Å, 1 Sn at 2.61 Å and 2 Cd at 2.63 to 2.66 Å (of which 1 Cd is now 3.71 Å away), and lies 0.7 Å off the site. At a charge of −1, it has 1 Si at 1.63 Å and 2 Cd at 2.31 to 2.42 Å, where As had 1 Si at 2.36 Å, 1 Sn at 2.61 Å and 2 Cd at 2.63 to 2.66 Å (of which 1 Sn is now 2.99 Å away), and lies 0.8 Å off the site.", "These energies put the crystal 2 meV per atom above its competing phases of other formulas, which is within the functional's error, so it is taken as level with them, which narrows the chemical potentials' range or fixes them.", "At a charge of 0 the defect can capture an electron from the conduction-band bottom, which frees 0.55 eV. The atoms then move, by 11.3 amu^½ Å in mass-weighted distance, and give 0.63 eV to phonons, which is more than that, so it gives off no light. Of that relaxation, 0.04 eV is the correction for the cell's size, mostly for the ions' polarisation beyond it. The motion and its forces are only those within the cell. By the forces that set off that motion, the phonons' mean energy is 25 meV, and so the Huang–Rhys factor is 25. The two states' parabolas cross 0.00 eV up, which is the classical barrier to capture without light. Any error in HSE06's gap passes into these energies. This capture is at the level (0/−1), 0.36 eV above the valence-band top and 0.55 eV below the conduction-band bottom. That isn't among the levels above, since the state at a charge of 0 misses being stable by 0.10 eV where it comes nearest. In that state, with one unpaired electron and 60% of the atoms' spin on one Sn, one As and one O, it has 1 Si at 1.65 Å, 1 Cd at 2.34 Å and 1 Sn at 2.47 Å, where As had 1 Si at 2.36 Å, 1 Sn at 2.61 Å and 2 Cd at 2.63 to 2.66 Å (of which 1 Cd is now 3.42 Å away), and lies 0.6 Å off the site. Stiff modes rule the phonons' mean energy, and far softer ones the atoms' motion, so that Huang–Rhys factor can't be trusted. In our tests in GaN, this method's emission peaks were 0.15 to 0.9 eV too low.", "These numbers aren't settled, and are only for information. With the Fermi level at the valence-band top, the formation energy came out at 6.62 eV at a charge of −3.", "At a charge of −2, where it isn't stable, the last carriers may be the band's own, which only so small a cell holds near the defect. Only the nearest neighbours are listed, so longer bonds may be left out.", "The remaining notes are on the crystal's structure and ground state.", "At its size, the gap in r²SCAN+rVV10 is typically 20 to 40% too narrow, by our tests, and can be under half the real one."]}, "run_times": {"this_property": ["Our DFT code, r²SCAN single point, 2 runs (8 atoms): 10 s (4×4×4 k-mesh) and 17 s (200 k-points) on 4 vCPUs (AMD EPYC).", "Our DFT code, r²SCAN single point with band energies, 3 runs (8 atoms, 5×5×5 k-mesh): from 9 s (bands at 4 k-points) to 34 s (bands at 97 k-points) on 4 vCPUs (AMD EPYC), summing to 54 s.", "Our DFT code, HSE06 single point with band energies (8 atoms, 75 k-points, bands at 3 k-points): 76 s on 16 vCPUs (AMD EPYC).", "Our DFT code, r²SCAN DFPT Γ-point phonons, permittivity and Born charges with their ground state (8 atoms, 200 k-points, further k-points of its own for the field's response): 2.5 min on 16 vCPUs (AMD EPYC).", "pydefect, finite-size charge corrections, 23 runs: 2 to 4 s each on 4 vCPUs, summing to 57 s.", "Its runs, timed or not, include those on the perfect crystal, and any on an element, but not those behind its hull of competing phases."]}}